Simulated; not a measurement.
{"material": "ErGa₂ on AlN(0001)", "family": "contacts to nitride semiconductors", "design": {"semiconductor": "AlN", "face": "(0001)", "contact": "ErGa2"}, "name": "ErGa₂ on AlN(0001)", "semiconductor": "AlN", "semiconductor_face": "(0001)", "contact": "ErGa2", "contact_structure": "relaxed from COD 1525485", "contact_space_group": "P6/mmm", "spin": "none, so any magnetic order is left out", "terminating_element": null, "segregated_element": null, "method": "Periodic cells of alternating semiconductor and contact, each with two interfaces and its own orientation of the contact, which takes the strain. The learned potential PET-MAD chose each cell's endings and arrangement. Our DFT code then relaxed all but the semiconductor's middle in r²SCAN (PAW, 480 eV). A barrier joins r²SCAN's Fermi level to the bulk's HSE06 band edges through the electrostatic potential in that middle, with spin–orbit coupling in the valence edge. It is the named face's, and the interface energy is the mean of that face's and the opposite one's. The interface energy is against the bulk semiconductor and the strained contact, whose strain energy is the learned potential's, at the chemical potentials given, which are in the middle of any range that is left free, and against the pure element for any added atoms. That with no reservoir has each cell at the potentials that favour it least, of those that the two crystals allow. A relaxation has settled once its forces are under 0.12 eV/Å and the next step promises under 0.03 eV, or once they are under 0.35 eV/Å and two steps have gained under 0.03 eV.", "check_against_measurements": {"summary": "This method failed its comparison with measurements on such contacts. Against published electron barriers of 13 contacts on GaN and AlN, it was 1.16 eV off (root mean square), though studies of n-type and p-type layers differ by more than that among themselves. Within one study, the difference between two contacts was 1.00 eV off, which is worse than the 0.42 eV of predicting none. AlGaN₂, BN, most compounds and interface energies are unchecked. That comparison came before the search was made to favour stoichiometric faces, and a rerun of most of its cases was still worse than predicting none. The calculated gaps of GaN and AlN are 3.15 and 5.61 eV, against a measured 3.43 (Liu et al., MRS Proceedings) and 6.02 (Physical Review B 82, 075208, 2010). So these values are this method's, and aren't known to be a real contact's.", "properties": {}}, "known_limit": "Where our DFT code holds a lanthanide's 4f shell in the core, it uses pslibrary's PAW files with an added f projector. That projector was set by agreement with VASP, so a repeat in VASP isn't wholly independent.", "notes": ["on this polar face the barrier is rough, as the potential's slope in the semiconductor's middle is followed in a straight line to the face", "the 4f electrons of Er are held in the core, as for a trivalent atom", "every interface is clean and at 0 K; the search lets the outer 3 to 4 Å of each crystal mix, which for a reactive metal can take up most or all of the contact, as that may be only 11 Å thick", "the search is short and can miss the lowest arrangement, and the barriers have no image lowering or band bending", "the k-mesh is shifted to leave out the zone's centre, so states at a band's very edge aren't sampled; a negative barrier means that the Fermi level lies in the band, and its size is rough", "VASP supplied the band edges' small steps from the k-mesh to the true extrema, and the spin–orbit shift", "the learned potential was given Y in place of Er", "in choosing the cells, any more or less N than a stoichiometric face has was priced at whichever end of the semiconductor's range of chemical potentials favours it least", "the search could add or remove outer atoms, so the element that meets the contact needn't be the one that usually ends this face"], "electron_barrier_eV": 2.35, "hole_barrier_eV": 3.26, "hse06_band_gap_eV": 5.61, "interface_energy_J_per_m2": 1.69, "interface_energy_with_no_reservoir_J_per_m2": 1.97, "values_are": "means over the cells", "cells_without_a_result": 0, "barrier_standard_error_eV": 0.16, "barrier_standard_error_is": "from the 0.27 eV by which such a contact's cells usually scatter", "chemical_potentials_against_the_elements_eV": {"Al": -1.63, "N": -1.63, "Er": -1.1, "Ga": -0.55}, "cells": [{"contact_face": "(0001)", "contact_strains_percent": [-1.0, -1.0], "area_angstrom2": 58.5, "formula": "Al63Er16Ga32N63", "electron_barrier_eV": 2.52, "hole_barrier_eV": 3.09, "interface_energy_J_per_m2": 1.49, "rough_electron_barrier_at_the_opposite_face_eV": 2.24, "k_mesh": [4, 4, 1], "largest_force_eV_per_angstrom": 0.098, "relaxation_settled": true, "thickest_mixed_layer_angstrom": 0.0, "contact_atoms": 48, "contact_atoms_over_3.6_angstrom_from_the_semiconductors": 36, "structure_from_the_learned_potential": {"lattice_angstrom": [[-1.553, 8.069, 0.0], [-6.212, -5.38, 0.0], [0.0, -4.511, 39.813]], "species": ["Ga", "Ga", "Ga", "Ga", "Ga", "Ga", "Ga", "Ga", "Er", "Er", "Er", "Er", "N", "N", "N", "N", "N", "N", "N", "Al", "Al", "Al", "Al", "Al", "Al", "Al", "N", "N", "N", "N", "N", "N", "N", "Al", "Al", "Al", "Al", "Al", "Al", "Al", "N", "N", "N", "N", "N", "N", "N", "Al", "Al", "Al", "Al", "Al", "Al", "Al", "N", "N", "N", "N", "N", "N", "N", "Al", "Al", "Al", "Al", "Al", "Al", "Al", "N", "N", "N", "N", "N", "N", "N", "Al", "Al", "Al", "Al", "Al", "Al", "Al", "N", "N", "N", "N", "N", "N", "N", "Al", "Al", "Al", "Al", "Al", "Al", "Al", "N", "N", "N", "N", "N", "N", "N", "Al", "Al", "Al", "Al", "Al", "Al", "Al", "N", "N", "N", "N", "N", "N", "N", "Al", "Al", "Al", "Al", "Al", "Al", "Al", "N", "N", "N", "N", "N", "N", "N", "Al", "Al", "Al", "Al", "Al", "Al", "Al", "Ga", "Ga", "Ga", "Ga", "Ga", "Ga", "Ga", "Ga", "Er", "Er", "Er", "Er", "Ga", "Ga", "Ga", "Ga", "Ga", "Ga", "Ga", "Ga", "Er", "Er", "Er", "Er", "Ga", "Ga", "Ga", "Ga", "Ga", "Ga", "Ga", "Ga", "Er", "Er", "Er", "Er"], "cartesian_positions_angstrom": [[-6.209, 0.006, -14.587], [-5.477, -3.943, -14.492], [-3.155, 2.616, -14.491], [-2.232, -1.348, -14.494], [-4.564, -1.714, -14.201], [-5.54, 2.293, -14.203], [-2.309, 4.82, -14.2], [-1.551, 0.9, -13.975], [-4.654, 4.493, -12.234], [-4.129, 0.666, -12.19], [-6.679, -2.127, -12.191], [-1.604, 6.866, -12.201], [-6.211, -0.002, -10.51], [-3.17, 5.399, -10.365], [-4.651, -2.756, -10.368], [-4.61, 2.725, -10.366], [-1.566, 7.994, -10.251], [-1.485, 2.715, -10.252], [-3.162, 0.046, -10.249], [-1.591, 4.53, -9.695], [-6.154, 1.797, -9.694], [-4.68, -0.954, -9.695], [-3.054, 1.857, -9.65], [-1.635, -0.889, -9.654], [-6.183, -3.665, -9.653], [-4.662, 4.478, -9.547], [-1.556, 4.507, -7.808], [-6.188, 1.782, -7.806], [-4.679, -0.913, -7.807], [-3.1, 1.81, -7.769], [-1.571, -0.902, -7.771], [-6.199, -3.601, -7.77], [-4.66, 4.481, -7.717], [-3.12, 0.004, -7.183], [-1.54, 2.699, -7.183], [-1.551, 8.052, -7.183], [-6.212, -0.001, -7.176], [-4.653, 2.676, -7.144], [-3.098, 5.39, -7.145], [-4.674, -2.689, -7.145], [-4.66, -2.687, -5.27], [-6.212, -0.001, -5.289], [-3.112, 0.0, -5.289], [-4.662, 2.685, -5.27], [0.002, -0.006, -5.289], [-1.549, 2.693, -5.289], [-3.102, 5.378, -5.27], [-6.213, -3.59, -4.676], [-1.55, 4.481, -4.671], [-4.66, -0.894, -4.67], [-6.215, 1.79, -4.67], [-1.555, -0.895, -4.677], [-3.103, 1.793, -4.676], [-4.659, 4.482, -4.67], [-6.212, -3.586, -2.781], [-1.553, 4.483, -2.781], [-4.659, -0.897, -2.781], [-6.212, 1.793, -2.781], [-1.553, -0.897, -2.781], [-3.106, 1.793, -2.781], [-4.659, 4.483, -2.781], [-4.659, -2.69, -2.193], [-6.212, 0.0, -2.193], [-3.106, 0.0, -2.193], [-4.659, 2.69, -2.193], [0.0, 0.0, -2.193], [-1.553, 2.69, -2.193], [-3.106, 5.38, -2.193], [-4.659, -2.69, -0.294], [-6.212, 0.0, -0.294], [-3.106, 0.0, -0.294], [-4.659, 2.69, -0.294], [0.0, 0.0, -0.294], [-1.553, 2.69, -0.294], [-3.106, 5.38, -0.294], [-6.212, -3.586, 0.294], [-1.553, 4.483, 0.294], [-4.659, -0.897, 0.294], [-6.212, 1.793, 0.294], [-1.553, -0.897, 0.294], [-3.106, 1.793, 0.294], [-4.659, 4.483, 0.294], [-6.212, -3.586, 2.193], [-1.553, 4.483, 2.193], [-4.659, -0.897, 2.193], [-6.212, 1.793, 2.193], [-1.553, -0.897, 2.193], [-3.106, 1.793, 2.193], [-4.659, 4.483, 2.193], [-4.659, -2.69, 2.781], [-6.212, 0.0, 2.781], [-3.106, 0.0, 2.781], [-4.659, 2.69, 2.781], [0.0, 0.0, 2.781], [-1.553, 2.69, 2.781], [-3.106, 5.38, 2.781], [-4.66, -2.692, 4.691], [-6.213, 0.002, 4.689], [-3.108, 0.002, 4.691], [-4.66, 2.688, 4.689], [0.002, 0.0, 4.689], [-1.554, 2.69, 4.688], [-3.103, 5.38, 4.691], [-6.217, -3.588, 5.264], [-1.549, 4.481, 5.264], [-4.663, -0.897, 5.257], [-6.212, 1.794, 5.268], [-1.552, -0.892, 5.256], [-3.106, 1.798, 5.264], [-4.656, 4.48, 5.256], [-1.556, -0.885, 7.169], [-4.647, 4.481, 7.169], [-4.666, -0.903, 7.17], [-6.22, -3.591, 7.182], [-3.107, 1.805, 7.183], [-1.543, 4.48, 7.183], [-6.211, 1.794, 7.193], [-3.094, 5.391, 7.715], [-3.12, 0.006, 7.714], [-4.655, -2.704, 7.712], [-0.004, -0.002, 7.752], [-4.66, 2.696, 7.754], [-6.208, -0.001, 7.754], [-1.553, 2.691, 7.764], [-3.071, 5.424, 9.621], [-3.16, 0.01, 9.621], [-4.639, -2.74, 9.618], [-0.017, -0.012, 9.689], [-4.662, 2.712, 9.693], [-6.193, -0.008, 9.693], [-1.554, 2.689, 9.708], [-4.596, 4.522, 10.216], [-1.616, -0.858, 10.218], [-4.66, -0.968, 10.211], [-3.116, 1.785, 10.276], [-1.559, 4.494, 10.278], [-6.199, -3.588, 10.272], [-6.213, 1.794, 10.294], [-3.115, -1.814, 12.7], [-3.174, 4.384, 12.799], [-2.234, 0.412, 12.807], [-5.483, -2.166, 12.801], [-6.213, 1.775, 12.959], [-6.126, -4.433, 12.934], [-7.101, -0.423, 12.94], [-3.867, 2.109, 12.944], [-2.375, 6.74, 14.91], [-5.385, 4.033, 14.91], [-4.676, -0.078, 14.909], [-1.556, 2.668, 14.963], [-7.004, -0.461, 16.883], [-5.443, -2.252, 17.192], [-3.887, 2.203, 16.879], [-2.318, 0.427, 17.192], [-6.197, -4.499, 16.878], [-6.214, 1.771, 17.207], [-3.108, -1.814, 16.918], [-3.116, 4.45, 17.19], [-1.555, 2.668, 19.153], [-4.656, -0.018, 19.152], [-2.33, 6.699, 19.152], [-5.44, 4.017, 19.152], [-6.985, -0.47, 21.083], [-5.434, -2.266, 21.441], [-3.883, 2.217, 21.084], [-2.328, 0.428, 21.441], [-6.212, -4.506, 21.079], [-6.213, 1.771, 21.443], [-3.108, -1.813, 21.084], [-3.106, 4.462, 21.434], [-1.55, 2.702, 23.361], [-4.657, -0.023, 23.382], [-2.357, 6.69, 23.361], [-5.408, 3.997, 23.362]]}, "structure_relaxed_in_r2scan": {"lattice_angstrom": [[-1.553, 8.069, 0.0], [-6.212, -5.38, 0.0], [-0.01, -4.533, 39.223]], "species": ["Ga", "Ga", "Ga", "Ga", "Ga", "Ga", "Ga", "Ga", "Er", "Er", "Er", "Er", "N", "N", "N", "N", "N", "N", "N", "Al", "Al", "Al", "Al", "Al", "Al", "Al", "N", "N", "N", "N", "N", "N", "N", "Al", "Al", "Al", "Al", "Al", "Al", "Al", "N", "N", "N", "N", "N", "N", "N", "Al", "Al", "Al", "Al", "Al", "Al", "Al", "N", "N", "N", "N", "N", "N", "N", "Al", "Al", "Al", "Al", "Al", "Al", "Al", "N", "N", "N", "N", "N", "N", "N", "Al", "Al", "Al", "Al", "Al", "Al", "Al", "N", "N", "N", "N", "N", "N", "N", "Al", "Al", "Al", "Al", "Al", "Al", "Al", "N", "N", "N", "N", "N", "N", "N", "Al", "Al", "Al", "Al", "Al", "Al", "Al", "N", "N", "N", "N", "N", "N", "N", "Al", "Al", "Al", "Al", "Al", "Al", "Al", "N", "N", "N", "N", "N", "N", "N", "Al", "Al", "Al", "Al", "Al", "Al", "Al", "Ga", "Ga", "Ga", "Ga", "Ga", "Ga", "Ga", "Ga", "Er", "Er", "Er", "Er", "Ga", "Ga", "Ga", "Ga", "Ga", "Ga", "Ga", "Ga", "Er", "Er", "Er", "Er", "Ga", "Ga", "Ga", "Ga", "Ga", "Ga", "Ga", "Ga", "Er", "Er", "Er", "Er"], "cartesian_positions_angstrom": [[-6.206, 0.015, -14.54], [-5.469, -3.946, -14.414], [-3.139, 2.635, -14.401], [-2.247, -1.325, -14.421], [-4.574, -1.712, -14.069], [-5.525, 2.296, -14.08], [-2.31, 4.849, -14.09], [-1.544, 0.912, -13.879], [-4.647, 4.504, -12.194], [-4.097, 0.641, -12.175], [-6.722, -2.104, -12.171], [-1.593, 6.916, -12.182], [-6.213, -0.003, -10.485], [-3.176, 5.401, -10.314], [-4.643, -2.757, -10.314], [-4.607, 2.735, -10.318], [-1.564, 7.987, -10.215], [-1.476, 2.723, -10.216], [-3.17, 0.053, -10.215], [-1.594, 4.538, -9.692], [-6.146, 1.797, -9.696], [-4.685, -0.956, -9.696], [-3.053, 1.864, -9.651], [-1.639, -0.886, -9.654], [-6.179, -3.664, -9.656], [-4.662, 4.48, -9.526], [-1.555, 4.512, -7.783], [-6.187, 1.78, -7.784], [-4.682, -0.911, -7.784], [-3.098, 1.813, -7.749], [-1.574, -0.899, -7.751], [-6.199, -3.603, -7.752], [-4.659, 4.482, -7.685], [-3.122, 0.008, -7.191], [-1.538, 2.7, -7.191], [-1.551, 8.052, -7.192], [-6.212, 0.0, -7.174], [-4.652, 2.675, -7.146], [-3.098, 5.393, -7.147], [-4.675, -2.689, -7.148], [-4.661, -2.686, -5.259], [-6.212, 0.0, -5.276], [-3.112, 0.0, -5.281], [-4.661, 2.686, -5.258], [0.003, -0.006, -5.282], [-1.55, 2.696, -5.281], [-3.102, 5.38, -5.258], [-6.214, -3.59, -4.685], [-1.55, 4.482, -4.676], [-4.659, -0.893, -4.677], [-6.215, 1.791, -4.676], [-1.554, -0.893, -4.684], [-3.102, 1.793, -4.684], [-4.659, 4.483, -4.678], [-6.212, -3.586, -2.781], [-1.553, 4.483, -2.781], [-4.659, -0.897, -2.781], [-6.212, 1.793, -2.781], [-1.553, -0.897, -2.781], [-3.106, 1.793, -2.781], [-4.659, 4.483, -2.781], [-4.659, -2.69, -2.193], [-6.212, 0.0, -2.193], [-3.106, 0.0, -2.193], [-4.659, 2.69, -2.193], [0.0, 0.0, -2.193], [-1.553, 2.69, -2.193], [-3.106, 5.38, -2.193], [-4.659, -2.69, -0.294], [-6.212, 0.0, -0.294], [-3.106, 0.0, -0.294], [-4.659, 2.69, -0.294], [0.0, 0.0, -0.294], [-1.553, 2.69, -0.294], [-3.106, 5.38, -0.294], [-6.212, -3.586, 0.294], [-1.553, 4.483, 0.294], [-4.659, -0.897, 0.294], [-6.212, 1.793, 0.294], [-1.553, -0.897, 0.294], [-3.106, 1.793, 0.294], [-4.659, 4.483, 0.294], [-6.212, -3.586, 2.193], [-1.553, 4.483, 2.193], [-4.659, -0.897, 2.193], [-6.212, 1.793, 2.193], [-1.553, -0.897, 2.193], [-3.106, 1.793, 2.193], [-4.659, 4.483, 2.193], [-4.659, -2.69, 2.781], [-6.212, 0.0, 2.781], [-3.106, 0.0, 2.781], [-4.659, 2.69, 2.781], [0.0, 0.0, 2.781], [-1.553, 2.69, 2.781], [-3.106, 5.38, 2.781], [-4.66, -2.691, 4.678], [-6.213, 0.001, 4.678], [-3.107, 0.002, 4.678], [-4.659, 2.688, 4.678], [0.001, 0.0, 4.678], [-1.553, 2.69, 4.678], [-3.103, 5.379, 4.678], [-6.215, -3.587, 5.271], [-1.55, 4.481, 5.273], [-4.661, -0.897, 5.265], [-6.212, 1.793, 5.275], [-1.553, -0.894, 5.265], [-3.105, 1.796, 5.272], [-4.657, 4.482, 5.264], [-1.559, -0.885, 7.159], [-4.646, 4.483, 7.158], [-4.666, -0.906, 7.16], [-6.219, -3.588, 7.17], [-3.105, 1.8, 7.172], [-1.548, 4.478, 7.173], [-6.212, 1.794, 7.178], [-3.095, 5.393, 7.741], [-3.123, 0.002, 7.742], [-4.654, -2.706, 7.738], [-0.007, -0.0, 7.765], [-4.656, 2.697, 7.766], [-6.208, -0.004, 7.768], [-1.553, 2.689, 7.786], [-3.068, 5.428, 9.633], [-3.167, 0.004, 9.635], [-4.638, -2.746, 9.629], [-0.02, -0.009, 9.667], [-4.656, 2.717, 9.67], [-6.194, -0.012, 9.673], [-1.555, 2.688, 9.703], [-4.595, 4.517, 10.258], [-1.609, -0.853, 10.26], [-4.669, -0.972, 10.261], [-3.118, 1.788, 10.306], [-1.552, 4.491, 10.305], [-6.206, -3.594, 10.304], [-6.211, 1.797, 10.281], [-3.111, -1.817, 12.764], [-3.14, 4.403, 12.735], [-2.266, 0.428, 12.736], [-5.471, -2.204, 12.721], [-6.217, 1.768, 12.852], [-6.163, -4.453, 12.944], [-7.055, -0.459, 12.951], [-3.872, 2.152, 12.93], [-2.355, 6.708, 14.76], [-5.411, 4.025, 14.747], [-4.648, -0.043, 14.75], [-1.569, 2.663, 14.832], [-6.996, -0.471, 16.854], [-5.433, -2.256, 16.815], [-3.889, 2.212, 16.841], [-2.322, 0.425, 16.806], [-6.204, -4.506, 16.857], [-6.215, 1.772, 16.806], [-3.109, -1.815, 16.873], [-3.116, 4.461, 16.844], [-1.555, 2.664, 18.848], [-4.669, -0.018, 18.854], [-2.322, 6.711, 18.854], [-5.439, 4.002, 18.859], [-6.991, -0.468, 20.847], [-5.436, -2.258, 20.953], [-3.882, 2.212, 20.832], [-2.328, 0.425, 20.968], [-6.215, -4.503, 20.844], [-6.213, 1.775, 20.954], [-3.107, -1.814, 20.798], [-3.109, 4.462, 20.947], [-1.554, 2.691, 22.918], [-4.655, -0.027, 22.94], [-2.362, 6.678, 22.925], [-5.417, 4.003, 22.915]]}}, {"contact_face": "(10-11)", "contact_strains_percent": [-0.2, -0.7], "area_angstrom2": 66.8, "formula": "Al72Er17Ga27N72", "electron_barrier_eV": 2.22, "hole_barrier_eV": 3.39, "interface_energy_J_per_m2": 1.75, "rough_electron_barrier_at_the_opposite_face_eV": 1.72, "k_mesh": [4, 4, 1], "largest_force_eV_per_angstrom": 0.063, "relaxation_settled": true, "thickest_mixed_layer_angstrom": 0.0, "contact_atoms": 44, "contact_atoms_over_3.6_angstrom_from_the_semiconductors": 30, "structure_from_the_learned_potential": {"lattice_angstrom": [[-1.553, 8.069, 0.0], [-7.765, -2.69, 0.0], [2.254, 4.163, 36.716]], "species": ["Ga", "Ga", "Er", "Er", "Er", "Ga", "Ga", "Ga", "Ga", "Ga", "Ga", "Ga", "Er", "Er", "Er", "Er", "Er", "N", "N", "N", "N", "N", "N", "N", "N", "Al", "Al", "Al", "Al", "Al", "Al", "Al", "Al", "N", "N", "N", "N", "N", "N", "N", "N", "Al", "Al", "Al", "Al", "Al", "Al", "Al", "Al", "N", "N", "N", "N", "N", "N", "N", "N", "Al", "Al", "Al", "Al", "Al", "Al", "Al", "Al", "N", "N", "N", "N", "N", "N", "N", "N", "Al", "Al", "Al", "Al", "Al", "Al", "Al", "Al", "N", "N", "N", "N", "N", "N", "N", "N", "Al", "Al", "Al", "Al", "Al", "Al", "Al", "Al", "N", "N", "N", "N", "N", "N", "N", "N", "Al", "Al", "Al", "Al", "Al", "Al", "Al", "Al", "N", "N", "N", "N", "N", "N", "N", "N", "Al", "Al", "Al", "Al", "Al", "Al", "Al", "Al", "N", "N", "N", "N", "N", "N", "N", "N", "Al", "Al", "Al", "Al", "Al", "Al", "Al", "Al", "N", "N", "N", "N", "N", "N", "N", "N", "Al", "Al", "Al", "Al", "Al", "Al", "Al", "Al", "Ga", "Ga", "Ga", "Ga", "Ga", "Ga", "Er", "Er", "Er", "Ga", "Ga", "Ga", "Er", "Er", "Er", "Ga", "Ga", "Ga", "Ga", "Ga", "Ga", "Er", "Er", "Er", "Ga", "Ga", "Ga"], "cartesian_positions_angstrom": [[-7.161, 0.582, -16.375], [-2.757, 7.431, -15.727], [-4.026, 0.885, -15.752], [-7.546, 5.563, -15.707], [-1.89, 4.577, -15.682], [-4.78, 3.892, -15.464], [-0.96, 1.762, -15.17], [-4.799, 6.343, -14.598], [-6.746, 2.54, -14.63], [-6.438, -0.056, -14.057], [-8.809, 3.791, -13.675], [-2.792, 2.563, -13.709], [-1.545, 0.081, -12.598], [-4.08, 4.627, -12.303], [-8.29, 1.168, -12.116], [-4.708, 1.102, -12.044], [-6.077, -2.038, -12.029], [-3.085, 0.061, -10.483], [-7.746, -2.661, -10.425], [-6.153, -0.018, -10.408], [-4.672, 2.696, -10.363], [-6.223, 5.351, -10.356], [-3.189, 5.346, -10.296], [-7.819, 2.603, -10.276], [-1.486, 2.752, -10.276], [-3.106, 7.164, -9.726], [-3.028, 1.856, -9.708], [-7.797, 4.379, -9.684], [-4.574, -0.906, -9.684], [-7.754, -0.889, -9.674], [-6.248, 1.804, -9.64], [-1.626, 4.507, -9.571], [-4.729, 4.451, -9.57], [-3.108, 7.181, -7.835], [-3.099, 1.796, -7.819], [-4.635, -0.899, -7.818], [-7.772, 4.473, -7.806], [-7.745, -0.899, -7.798], [-6.207, 1.784, -7.779], [-4.679, 4.473, -7.734], [-1.577, 4.493, -7.722], [-9.319, 5.378, -7.182], [-3.095, 0.01, -7.181], [-6.198, -0.009, -7.171], [-1.546, 2.684, -7.166], [-6.233, 5.381, -7.158], [-7.767, 2.686, -7.152], [-4.651, 2.671, -7.151], [-3.124, 5.396, -7.144], [-6.207, -0.005, -5.291], [-7.761, 2.69, -5.277], [-3.104, 0.0, -5.298], [-4.655, 2.683, -5.277], [-6.221, 5.383, -5.284], [-0.003, -0.003, -5.297], [-1.551, 2.683, -5.285], [-3.114, 5.388, -5.272], [-7.762, -0.9, -4.674], [-1.555, 4.482, -4.674], [-4.657, -0.896, -4.67], [-6.21, 1.789, -4.668], [-7.77, 4.482, -4.668], [-3.107, 7.177, -4.667], [-3.102, 1.791, -4.667], [-4.664, 4.482, -4.67], [-7.765, -0.897, -2.781], [-1.553, 4.483, -2.781], [-4.659, -0.897, -2.781], [-6.212, 1.793, -2.781], [-7.765, 4.483, -2.781], [-3.106, 7.173, -2.781], [-3.106, 1.793, -2.781], [-4.659, 4.483, -2.781], [-6.212, 0.0, -2.193], [-7.765, 2.69, -2.193], [-3.106, 0.0, -2.193], [-4.659, 2.69, -2.193], [-6.212, 5.38, -2.193], [0.0, 0.0, -2.193], [-1.553, 2.69, -2.193], [-3.106, 5.38, -2.193], [-6.212, 0.0, -0.294], [-7.765, 2.69, -0.294], [-3.106, 0.0, -0.294], [-4.659, 2.69, -0.294], [-6.212, 5.38, -0.294], [0.0, 0.0, -0.294], [-1.553, 2.69, -0.294], [-3.106, 5.38, -0.294], [-7.765, -0.897, 0.294], [-1.553, 4.483, 0.294], [-4.659, -0.897, 0.294], [-6.212, 1.793, 0.294], [-7.765, 4.483, 0.294], [-3.106, 7.173, 0.294], [-3.106, 1.793, 0.294], [-4.659, 4.483, 0.294], [-7.765, -0.897, 2.193], [-1.553, 4.483, 2.193], [-4.659, -0.897, 2.193], [-6.212, 1.793, 2.193], [-7.765, 4.483, 2.193], [-3.106, 7.173, 2.193], [-3.106, 1.793, 2.193], [-4.659, 4.483, 2.193], [-6.212, 0.0, 2.781], [-7.765, 2.69, 2.781], [-3.106, 0.0, 2.781], [-4.659, 2.69, 2.781], [-6.212, 5.38, 2.781], [0.0, 0.0, 2.781], [-1.553, 2.69, 2.781], [-3.106, 5.38, 2.781], [-6.2, -0.002, 4.691], [-7.764, 2.694, 4.69], [-3.109, -0.002, 4.69], [-4.663, 2.693, 4.696], [-6.217, 5.383, 4.693], [0.008, -0.008, 4.691], [-1.552, 2.69, 4.694], [-3.11, 5.382, 4.696], [-7.754, -0.902, 5.239], [-1.551, 4.49, 5.249], [-4.653, -0.902, 5.277], [-6.219, 1.79, 5.254], [-7.757, 4.481, 5.277], [-3.106, 7.181, 5.254], [-3.111, 1.788, 5.25], [-4.67, 4.49, 5.257], [-7.746, -0.906, 7.139], [-3.113, 1.789, 7.17], [-1.552, 4.493, 7.17], [-3.106, 7.191, 7.171], [-6.227, 1.787, 7.172], [-4.678, 4.495, 7.179], [-4.644, -0.906, 7.222], [-7.747, 4.476, 7.223], [-1.532, 2.68, 7.661], [-3.117, 5.394, 7.692], [-4.676, 2.695, 7.692], [-7.759, -2.683, 7.73], [-6.214, -0.005, 7.73], [-3.095, 0.008, 7.759], [-7.766, 2.678, 7.761], [-6.208, 5.379, 7.811], [-1.516, 2.67, 9.55], [-3.13, 5.409, 9.593], [-4.695, 2.698, 9.594], [-7.762, -2.673, 9.638], [-6.224, -0.009, 9.64], [-3.078, 0.046, 9.747], [-7.791, 2.644, 9.749], [-6.207, 5.377, 9.849], [-3.102, 1.898, 10.126], [-1.644, 4.427, 10.135], [-3.073, 7.166, 10.248], [-6.189, 1.77, 10.249], [-7.771, -0.893, 10.257], [-4.607, 4.454, 10.282], [-4.661, -0.832, 10.327], [-7.823, 4.454, 10.327], [-3.047, 3.56, 12.446], [-5.372, 0.086, 12.669], [-8.975, 4.622, 12.67], [-3.292, 6.005, 12.904], [-5.285, 2.542, 12.902], [-7.508, -1.037, 13.062], [-6.224, 5.387, 13.041], [-8.149, 1.879, 13.089], [-2.587, 0.748, 13.088], [-4.243, 6.622, 15.218], [-6.285, 3.051, 15.222], [-0.664, 2.18, 15.32], [-3.413, 3.771, 15.528], [-5.542, 0.164, 15.682], [-9.131, 4.715, 15.688], [-6.168, 5.352, 16.032], [-2.609, 0.88, 15.986], [-8.265, 1.825, 15.987], [-3.71, 1.511, 18.029], [-1.612, 5.176, 18.007], [-5.794, -2.06, 18.034], [-0.768, 2.247, 18.499], [-6.474, 3.082, 18.339], [-4.341, 6.772, 18.308], [-3.486, 3.816, 18.64], [-1.495, 7.447, 18.925], [-5.611, 0.23, 18.83]]}, "structure_relaxed_in_r2scan": {"lattice_angstrom": [[-1.553, 8.069, 0.0], [-7.765, -2.69, 0.0], [2.057, 4.235, 36.479]], "species": ["Ga", "Ga", "Er", "Er", "Er", "Ga", "Ga", "Ga", "Ga", "Ga", "Ga", "Ga", "Er", "Er", "Er", "Er", "Er", "N", "N", "N", "N", "N", "N", "N", "N", "Al", "Al", "Al", "Al", "Al", "Al", "Al", "Al", "N", "N", "N", "N", "N", "N", "N", "N", "Al", "Al", "Al", "Al", "Al", "Al", "Al", "Al", "N", "N", "N", "N", "N", "N", "N", "N", "Al", "Al", "Al", "Al", "Al", "Al", "Al", "Al", "N", "N", "N", "N", "N", "N", "N", "N", "Al", "Al", "Al", "Al", "Al", "Al", "Al", "Al", "N", "N", "N", "N", "N", "N", "N", "N", "Al", "Al", "Al", "Al", "Al", "Al", "Al", "Al", "N", "N", "N", "N", "N", "N", "N", "N", "Al", "Al", "Al", "Al", "Al", "Al", "Al", "Al", "N", "N", "N", "N", "N", "N", "N", "N", "Al", "Al", "Al", "Al", "Al", "Al", "Al", "Al", "N", "N", "N", "N", "N", "N", "N", "N", "Al", "Al", "Al", "Al", "Al", "Al", "Al", "Al", "N", "N", "N", "N", "N", "N", "N", "N", "Al", "Al", "Al", "Al", "Al", "Al", "Al", "Al", "Ga", "Ga", "Ga", "Ga", "Ga", "Ga", "Er", "Er", "Er", "Ga", "Ga", "Ga", "Er", "Er", "Er", "Ga", "Ga", "Ga", "Ga", "Ga", "Ga", "Er", "Er", "Er", "Ga", "Ga", "Ga"], "cartesian_positions_angstrom": [[-7.157, 0.654, -16.208], [-2.785, 7.467, -15.682], [-3.99, 0.949, -15.646], [-7.541, 5.552, -15.614], [-1.905, 4.582, -15.62], [-4.834, 3.993, -15.486], [-0.912, 1.784, -15.001], [-4.803, 6.378, -14.514], [-6.684, 2.6, -14.432], [-6.426, -0.038, -13.949], [-8.851, 3.754, -13.611], [-2.759, 2.524, -13.571], [-1.566, 0.014, -12.551], [-4.027, 4.639, -12.341], [-8.322, 1.178, -12.095], [-4.711, 1.131, -12.03], [-6.059, -2.077, -12.047], [-3.078, 0.06, -10.421], [-7.752, -2.663, -10.388], [-6.145, -0.01, -10.347], [-4.673, 2.688, -10.311], [-6.242, 5.361, -10.302], [-3.194, 5.352, -10.25], [-7.824, 2.607, -10.211], [-1.474, 2.766, -10.196], [-3.107, 7.163, -9.714], [-3.023, 1.859, -9.714], [-7.799, 4.387, -9.683], [-4.582, -0.901, -9.678], [-7.741, -0.883, -9.672], [-6.25, 1.802, -9.633], [-1.632, 4.518, -9.557], [-4.732, 4.457, -9.593], [-3.106, 7.182, -7.8], [-3.099, 1.797, -7.791], [-4.634, -0.896, -7.782], [-7.776, 4.476, -7.776], [-7.74, -0.902, -7.765], [-6.208, 1.784, -7.745], [-4.683, 4.472, -7.722], [-1.582, 4.497, -7.686], [-9.318, 5.378, -7.18], [-3.094, 0.014, -7.184], [-6.196, -0.009, -7.172], [-1.544, 2.685, -7.181], [-6.232, 5.381, -7.17], [-7.769, 2.688, -7.162], [-4.65, 2.674, -7.162], [-3.132, 5.396, -7.152], [-6.206, -0.003, -5.274], [-7.761, 2.691, -5.265], [-3.104, 0.002, -5.282], [-4.654, 2.686, -5.267], [-6.222, 5.382, -5.272], [-0.004, -0.004, -5.278], [-1.549, 2.684, -5.275], [-3.118, 5.389, -5.26], [-7.762, -0.899, -4.682], [-1.556, 4.483, -4.687], [-4.656, -0.896, -4.678], [-6.21, 1.791, -4.678], [-7.769, 4.482, -4.677], [-3.108, 7.177, -4.674], [-3.101, 1.793, -4.678], [-4.666, 4.482, -4.679], [-7.765, -0.897, -2.781], [-1.553, 4.483, -2.781], [-4.659, -0.897, -2.781], [-6.212, 1.793, -2.781], [-7.765, 4.483, -2.781], [-3.106, 7.173, -2.781], [-3.106, 1.793, -2.781], [-4.659, 4.483, -2.781], [-6.212, 0.0, -2.193], [-7.765, 2.69, -2.193], [-3.106, 0.0, -2.193], [-4.659, 2.69, -2.193], [-6.212, 5.38, -2.193], [0.0, 0.0, -2.193], [-1.553, 2.69, -2.193], [-3.106, 5.38, -2.193], [-6.212, 0.0, -0.294], [-7.765, 2.69, -0.294], [-3.106, 0.0, -0.294], [-4.659, 2.69, -0.294], [-6.212, 5.38, -0.294], [0.0, 0.0, -0.294], [-1.553, 2.69, -0.294], [-3.106, 5.38, -0.294], [-7.765, -0.897, 0.294], [-1.553, 4.483, 0.294], [-4.659, -0.897, 0.294], [-6.212, 1.793, 0.294], [-7.765, 4.483, 0.294], [-3.106, 7.173, 0.294], [-3.106, 1.793, 0.294], [-4.659, 4.483, 0.294], [-7.765, -0.897, 2.193], [-1.553, 4.483, 2.193], [-4.659, -0.897, 2.193], [-6.212, 1.793, 2.193], [-7.765, 4.483, 2.193], [-3.106, 7.173, 2.193], [-3.106, 1.793, 2.193], [-4.659, 4.483, 2.193], [-6.212, 0.0, 2.781], [-7.765, 2.69, 2.781], [-3.106, 0.0, 2.781], [-4.659, 2.69, 2.781], [-6.212, 5.38, 2.781], [0.0, 0.0, 2.781], [-1.553, 2.69, 2.781], [-3.106, 5.38, 2.781], [-6.201, -0.005, 4.68], [-7.761, 2.693, 4.679], [-3.107, -0.004, 4.679], [-4.659, 2.691, 4.681], [-6.214, 5.381, 4.683], [0.01, -0.006, 4.68], [-1.547, 2.686, 4.677], [-3.107, 5.379, 4.681], [-7.754, -0.903, 5.264], [-1.548, 4.484, 5.262], [-4.653, -0.903, 5.292], [-6.214, 1.788, 5.266], [-7.756, 4.481, 5.292], [-3.102, 7.177, 5.266], [-3.104, 1.789, 5.262], [-4.665, 4.486, 5.273], [-7.748, -0.907, 7.152], [-3.102, 1.788, 7.155], [-1.547, 4.483, 7.155], [-3.098, 7.185, 7.158], [-6.219, 1.782, 7.158], [-4.668, 4.488, 7.174], [-4.648, -0.909, 7.212], [-7.747, 4.48, 7.213], [-1.537, 2.68, 7.72], [-3.103, 5.39, 7.724], [-4.665, 2.682, 7.725], [-7.761, -2.687, 7.775], [-6.213, -0.003, 7.774], [-3.089, 0.006, 7.776], [-7.762, 2.672, 7.778], [-6.199, 5.373, 7.834], [-1.529, 2.677, 9.598], [-3.109, 5.408, 9.595], [-4.683, 2.678, 9.596], [-7.768, -2.68, 9.673], [-6.222, -0.001, 9.671], [-3.081, 0.027, 9.696], [-7.777, 2.654, 9.7], [-6.195, 5.37, 9.83], [-3.11, 1.868, 10.228], [-1.623, 4.45, 10.225], [-3.095, 7.158, 10.303], [-6.192, 1.791, 10.303], [-7.777, -0.889, 10.309], [-4.576, 4.436, 10.282], [-4.648, -0.836, 10.32], [-7.811, 4.444, 10.324], [-3.151, 3.621, 12.44], [-5.16, -0.03, 12.731], [-8.76, 4.493, 12.74], [-3.169, 6.082, 12.948], [-5.286, 2.403, 12.957], [-7.345, -1.132, 13.06], [-6.042, 5.29, 13.03], [-8.191, 1.713, 13.166], [-2.466, 0.87, 13.16], [-4.335, 6.709, 15.16], [-6.42, 3.107, 15.162], [-0.672, 2.186, 15.294], [-3.474, 3.818, 15.541], [-5.562, 0.224, 15.616], [-9.191, 4.701, 15.629], [-6.147, 5.353, 16.053], [-2.594, 0.911, 16.038], [-8.282, 1.797, 16.044], [-3.9, 1.627, 17.916], [-1.791, 5.259, 17.92], [-6.004, -1.94, 17.844], [-0.946, 2.337, 18.42], [-6.626, 3.178, 18.296], [-4.495, 6.868, 18.272], [-3.612, 3.882, 18.639], [-1.603, 7.515, 18.838], [-5.742, 0.295, 18.732]]}}, {"contact_face": "(11-20)", "contact_strains_percent": [1.4, -1.0], "area_angstrom2": 58.5, "formula": "Al63Er15Ga25N63", "electron_barrier_eV": 2.31, "hole_barrier_eV": 3.3, "interface_energy_J_per_m2": 1.83, "rough_electron_barrier_at_the_opposite_face_eV": 1.88, "k_mesh": [4, 4, 1], "largest_force_eV_per_angstrom": 0.089, "relaxation_settled": true, "thickest_mixed_layer_angstrom": 0.0, "contact_atoms": 40, "contact_atoms_over_3.6_angstrom_from_the_semiconductors": 30, "structure_from_the_learned_potential": {"lattice_angstrom": [[-1.553, 8.069, 0.0], [-6.212, -5.38, 0.0], [2.093, -0.876, 37.638]], "species": ["Er", "Ga", "Ga", "Ga", "Ga", "Ga", "Er", "Er", "Er", "Er", "N", "N", "N", "N", "N", "N", "N", "Al", "Al", "Al", "Al", "Al", "Al", "Al", "N", "N", "N", "N", "N", "N", "N", "Al", "Al", "Al", "Al", "Al", "Al", "Al", "N", "N", "N", "N", "N", "N", "N", "Al", "Al", "Al", "Al", "Al", "Al", "Al", "N", "N", "N", "N", "N", "N", "N", "Al", "Al", "Al", "Al", "Al", "Al", "Al", "N", "N", "N", "N", "N", "N", "N", "Al", "Al", "Al", "Al", "Al", "Al", "Al", "N", "N", "N", "N", "N", "N", "N", "Al", "Al", "Al", "Al", "Al", "Al", "Al", "N", "N", "N", "N", "N", "N", "N", "Al", "Al", "Al", "Al", "Al", "Al", "Al", "N", "N", "N", "N", "N", "N", "N", "Al", "Al", "Al", "Al", "Al", "Al", "Al", "N", "N", "N", "N", "N", "N", "N", "Al", "Al", "Al", "Al", "Al", "Al", "Al", "Ga", "Ga", "Ga", "Ga", "Er", "Er", "Er", "Er", "Ga", "Ga", "Ga", "Ga", "Er", "Er", "Ga", "Ga", "Ga", "Ga", "Er", "Er", "Ga", "Ga", "Ga", "Ga", "Er", "Er", "Ga", "Ga", "Ga", "Ga"], "cartesian_positions_angstrom": [[-1.832, 1.066, -14.682], [-2.338, 5.124, -14.8], [-4.495, 2.577, -14.245], [-6.952, 2.046, -14.219], [-3.672, -1.545, -14.086], [-6.225, -1.928, -14.045], [-2.872, 6.934, -12.22], [-4.839, -3.967, -12.228], [-4.804, 0.489, -12.165], [-2.667, 3.5, -12.097], [-4.637, 2.694, -10.498], [-3.052, 5.393, -10.393], [-0.062, 0.01, -10.383], [-3.121, -0.056, -10.352], [-6.131, 0.02, -10.303], [-4.687, -2.774, -10.27], [-1.61, 2.746, -10.248], [-6.235, 1.824, -9.728], [-4.631, 4.483, -9.7], [-3.117, 1.75, -9.676], [-6.298, -3.58, -9.651], [-1.467, 4.545, -9.638], [-4.65, -0.992, -9.64], [-1.581, -0.87, -9.556], [-6.212, 1.814, -7.828], [-4.635, 4.477, -7.816], [-3.122, 1.778, -7.796], [-1.543, 4.505, -7.769], [-6.232, -3.596, -7.772], [-4.652, -0.915, -7.767], [-1.557, -0.9, -7.728], [-4.662, 2.69, -7.18], [-4.659, -2.71, -7.178], [-1.565, 2.695, -7.176], [-6.198, 0.016, -7.174], [-7.753, 2.694, -7.151], [-3.102, 5.366, -7.144], [-3.123, 0.0, -7.14], [-4.657, -2.697, -5.289], [-6.208, 0.006, -5.288], [-3.107, 0.002, -5.268], [-4.661, 2.69, -5.293], [0.004, -0.004, -5.275], [-1.558, 2.691, -5.288], [-3.109, 5.375, -5.271], [-6.214, -3.586, -4.674], [-1.55, 4.483, -4.673], [-4.661, -0.901, -4.673], [-6.209, 1.793, -4.667], [-1.553, -0.898, -4.667], [-3.108, 1.797, -4.669], [-4.662, 4.479, -4.668], [-6.212, -3.586, -2.781], [-1.553, 4.483, -2.781], [-4.659, -0.897, -2.781], [-6.212, 1.793, -2.781], [-1.553, -0.897, -2.781], [-3.106, 1.793, -2.781], [-4.659, 4.483, -2.781], [-4.659, -2.69, -2.193], [-6.212, 0.0, -2.193], [-3.106, 0.0, -2.193], [-4.659, 2.69, -2.193], [0.0, 0.0, -2.193], [-1.553, 2.69, -2.193], [-3.106, 5.38, -2.193], [-4.659, -2.69, -0.294], [-6.212, 0.0, -0.294], [-3.106, 0.0, -0.294], [-4.659, 2.69, -0.294], [0.0, 0.0, -0.294], [-1.553, 2.69, -0.294], [-3.106, 5.38, -0.294], [-6.212, -3.586, 0.294], [-1.553, 4.483, 0.294], [-4.659, -0.897, 0.294], [-6.212, 1.793, 0.294], [-1.553, -0.897, 0.294], [-3.106, 1.793, 0.294], [-4.659, 4.483, 0.294], [-6.212, -3.586, 2.193], [-1.553, 4.483, 2.193], [-4.659, -0.897, 2.193], [-6.212, 1.793, 2.193], [-1.553, -0.897, 2.193], [-3.106, 1.793, 2.193], [-4.659, 4.483, 2.193], [-4.659, -2.69, 2.781], [-6.212, 0.0, 2.781], [-3.106, 0.0, 2.781], [-4.659, 2.69, 2.781], [0.0, 0.0, 2.781], [-1.553, 2.69, 2.781], [-3.106, 5.38, 2.781], [-4.66, -2.686, 4.699], [-6.208, 0.005, 4.69], [-3.102, 0.004, 4.689], [-4.657, 2.684, 4.692], [0.003, -0.006, 4.692], [-1.56, 2.686, 4.692], [-3.108, 5.385, 4.694], [-6.218, -3.593, 5.25], [-1.55, 4.485, 5.245], [-4.653, -0.884, 5.258], [-6.208, 1.795, 5.272], [-1.555, -0.889, 5.265], [-3.11, 1.788, 5.275], [-4.658, 4.474, 5.249], [-1.547, 4.488, 7.15], [-6.224, -3.597, 7.16], [-4.66, 4.468, 7.164], [-4.649, -0.873, 7.178], [-1.556, -0.882, 7.193], [-6.198, 1.798, 7.203], [-3.11, 1.78, 7.214], [-4.669, -2.681, 7.657], [-3.105, 5.378, 7.69], [-1.554, 2.701, 7.714], [-7.756, 2.687, 7.749], [-6.218, -0.001, 7.742], [-4.646, 2.69, 7.774], [-3.102, -0.006, 7.794], [-4.694, -2.667, 9.538], [-3.129, 5.371, 9.578], [-1.535, 2.714, 9.62], [-6.247, -0.01, 9.665], [-7.727, 2.683, 9.693], [-4.611, 2.712, 9.769], [-3.097, -0.033, 9.815], [-6.205, -3.579, 10.158], [-4.712, 4.563, 10.138], [-1.614, 4.495, 10.254], [-1.483, -0.958, 10.288], [-4.725, -0.928, 10.262], [-6.176, 1.78, 10.308], [-3.019, 1.798, 10.34], [-5.012, -2.807, 12.508], [-1.422, 2.102, 12.58], [-2.16, 5.98, 12.628], [-5.856, 0.863, 12.707], [-3.144, -0.476, 13.002], [-4.087, 3.407, 13.043], [-6.766, -1.176, 14.881], [-7.497, 2.801, 14.939], [-4.106, -2.774, 14.857], [-3.235, 5.71, 14.873], [-2.36, 1.714, 14.884], [-4.795, 1.239, 14.909], [-4.046, 3.497, 16.979], [-3.197, -0.527, 16.978], [-1.304, 1.963, 17.027], [-2.088, 5.958, 17.006], [-5.177, -2.977, 17.014], [-5.944, 1.014, 17.022], [-7.507, 2.832, 19.144], [-6.728, -1.205, 19.137], [-4.775, 1.188, 19.11], [-4.02, -2.714, 19.108], [-2.466, 1.76, 19.112], [-3.211, 5.694, 19.123], [-3.209, -0.536, 21.241], [-4.057, 3.493, 21.244], [-2.132, 5.915, 21.272], [-1.326, 1.993, 21.212], [-5.936, 1.046, 21.203], [-5.102, -2.955, 21.253]]}, "structure_relaxed_in_r2scan": {"lattice_angstrom": [[-1.553, 8.069, 0.0], [-6.212, -5.38, 0.0], [2.194, -0.846, 37.421]], "species": ["Er", "Ga", "Ga", "Ga", "Ga", "Ga", "Er", "Er", "Er", "Er", "N", "N", "N", "N", "N", "N", "N", "Al", "Al", "Al", "Al", "Al", "Al", "Al", "N", "N", "N", "N", "N", "N", "N", "Al", "Al", "Al", "Al", "Al", "Al", "Al", "N", "N", "N", "N", "N", "N", "N", "Al", "Al", "Al", "Al", "Al", "Al", "Al", "N", "N", "N", "N", "N", "N", "N", "Al", "Al", "Al", "Al", "Al", "Al", "Al", "N", "N", "N", "N", "N", "N", "N", "Al", "Al", "Al", "Al", "Al", "Al", "Al", "N", "N", "N", "N", "N", "N", "N", "Al", "Al", "Al", "Al", "Al", "Al", "Al", "N", "N", "N", "N", "N", "N", "N", "Al", "Al", "Al", "Al", "Al", "Al", "Al", "N", "N", "N", "N", "N", "N", "N", "Al", "Al", "Al", "Al", "Al", "Al", "Al", "N", "N", "N", "N", "N", "N", "N", "Al", "Al", "Al", "Al", "Al", "Al", "Al", "Ga", "Ga", "Ga", "Ga", "Er", "Er", "Er", "Er", "Ga", "Ga", "Ga", "Ga", "Er", "Er", "Ga", "Ga", "Ga", "Ga", "Er", "Er", "Ga", "Ga", "Ga", "Ga", "Er", "Er", "Ga", "Ga", "Ga", "Ga"], "cartesian_positions_angstrom": [[-1.838, 1.102, -14.586], [-2.334, 5.194, -14.691], [-4.527, 2.664, -14.123], [-6.943, 2.042, -14.086], [-3.696, -1.46, -13.999], [-6.205, -1.92, -13.924], [-2.922, 6.975, -12.175], [-4.843, -3.974, -12.196], [-4.804, 0.527, -12.13], [-2.591, 3.508, -12.104], [-4.641, 2.688, -10.442], [-3.046, 5.407, -10.362], [-0.06, 0.011, -10.328], [-3.115, -0.057, -10.315], [-6.123, 0.024, -10.266], [-4.68, -2.783, -10.228], [-1.612, 2.759, -10.202], [-6.232, 1.827, -9.719], [-4.618, 4.479, -9.702], [-3.117, 1.753, -9.68], [-6.3, -3.575, -9.652], [-1.469, 4.554, -9.636], [-4.643, -0.994, -9.648], [-1.577, -0.871, -9.543], [-6.213, 1.817, -7.796], [-4.632, 4.475, -7.792], [-3.123, 1.777, -7.774], [-1.541, 4.511, -7.746], [-6.23, -3.59, -7.751], [-4.654, -0.915, -7.75], [-1.555, -0.9, -7.704], [-4.659, 2.69, -7.182], [-4.656, -2.71, -7.188], [-1.566, 2.698, -7.189], [-6.195, 0.018, -7.181], [-7.754, 2.699, -7.156], [-3.101, 5.367, -7.148], [-3.123, -0.001, -7.15], [-4.657, -2.696, -5.281], [-6.206, 0.006, -5.278], [-3.106, 0.003, -5.263], [-4.66, 2.691, -5.281], [0.004, -0.003, -5.265], [-1.557, 2.694, -5.282], [-3.109, 5.377, -5.262], [-6.214, -3.585, -4.684], [-1.549, 4.484, -4.681], [-4.659, -0.901, -4.682], [-6.208, 1.793, -4.676], [-1.553, -0.897, -4.676], [-3.106, 1.798, -4.678], [-4.662, 4.481, -4.676], [-6.212, -3.586, -2.781], [-1.553, 4.483, -2.781], [-4.659, -0.897, -2.781], [-6.212, 1.793, -2.781], [-1.553, -0.897, -2.781], [-3.106, 1.793, -2.781], [-4.659, 4.483, -2.781], [-4.659, -2.69, -2.193], [-6.212, 0.0, -2.193], [-3.106, 0.0, -2.193], [-4.659, 2.69, -2.193], [0.0, 0.0, -2.193], [-1.553, 2.69, -2.193], [-3.106, 5.38, -2.193], [-4.659, -2.69, -0.294], [-6.212, 0.0, -0.294], [-3.106, 0.0, -0.294], [-4.659, 2.69, -0.294], [0.0, 0.0, -0.294], [-1.553, 2.69, -0.294], [-3.106, 5.38, -0.294], [-6.212, -3.586, 0.294], [-1.553, 4.483, 0.294], [-4.659, -0.897, 0.294], [-6.212, 1.793, 0.294], [-1.553, -0.897, 0.294], [-3.106, 1.793, 0.294], [-4.659, 4.483, 0.294], [-6.212, -3.586, 2.193], [-1.553, 4.483, 2.193], [-4.659, -0.897, 2.193], [-6.212, 1.793, 2.193], [-1.553, -0.897, 2.193], [-3.106, 1.793, 2.193], [-4.659, 4.483, 2.193], [-4.659, -2.69, 2.781], [-6.212, 0.0, 2.781], [-3.106, 0.0, 2.781], [-4.659, 2.69, 2.781], [0.0, 0.0, 2.781], [-1.553, 2.69, 2.781], [-3.106, 5.38, 2.781], [-4.663, -2.686, 4.684], [-6.211, 0.002, 4.677], [-3.103, 0.001, 4.677], [-4.658, 2.683, 4.68], [0.002, -0.009, 4.68], [-1.562, 2.686, 4.679], [-3.11, 5.383, 4.681], [-6.221, -3.594, 5.257], [-1.552, 4.484, 5.257], [-4.655, -0.884, 5.27], [-6.208, 1.792, 5.282], [-1.557, -0.892, 5.278], [-3.111, 1.784, 5.285], [-4.661, 4.475, 5.259], [-1.555, 4.486, 7.144], [-6.228, -3.6, 7.144], [-4.667, 4.47, 7.15], [-4.652, -0.875, 7.169], [-1.559, -0.89, 7.186], [-6.204, 1.79, 7.19], [-3.109, 1.774, 7.198], [-4.679, -2.684, 7.686], [-3.114, 5.372, 7.729], [-1.555, 2.698, 7.743], [-7.758, 2.685, 7.773], [-6.223, -0.008, 7.777], [-4.649, 2.688, 7.787], [-3.104, -0.012, 7.83], [-4.713, -2.67, 9.546], [-3.147, 5.365, 9.605], [-1.55, 2.711, 9.626], [-6.25, -0.011, 9.679], [-7.723, 2.685, 9.683], [-4.621, 2.709, 9.717], [-3.098, -0.038, 9.82], [-6.222, -3.584, 10.209], [-4.742, 4.55, 10.179], [-1.617, 4.493, 10.305], [-1.463, -0.958, 10.323], [-4.735, -0.932, 10.313], [-6.167, 1.782, 10.324], [-3.04, 1.802, 10.358], [-4.896, -2.736, 12.484], [-1.292, 1.99, 12.584], [-2.06, 5.996, 12.595], [-5.81, 1.152, 12.739], [-3.083, -0.4, 12.992], [-3.96, 3.518, 13.074], [-6.657, -1.114, 14.828], [-7.396, 2.889, 14.923], [-3.985, -2.743, 14.816], [-3.125, 5.85, 14.819], [-2.274, 1.837, 14.855], [-4.698, 1.26, 14.877], [-3.932, 3.578, 16.945], [-3.117, -0.47, 16.93], [-1.177, 1.943, 16.967], [-1.977, 5.975, 16.94], [-5.087, -2.847, 16.949], [-5.872, 1.168, 16.967], [-7.41, 2.909, 19.115], [-6.626, -1.131, 19.042], [-4.659, 1.213, 19.024], [-3.916, -2.702, 19.024], [-2.374, 1.878, 19.028], [-3.122, 5.804, 19.026], [-3.107, -0.473, 21.141], [-3.947, 3.57, 21.13], [-2.02, 5.968, 21.162], [-1.235, 2.039, 21.136], [-5.817, 1.139, 21.114], [-5.009, -2.87, 21.164]]}}], "notes_on_the_results": {"notes": ["the search could add or remove atoms at the chemical potentials given, as if from a reservoir, and the interface energy includes what that gained; had the two crystals been their only source, with pure elements left over, the same cells would give 1.97 J/m², or less if those elements reacted in turn"]}, "run_times": ["structure search with the learned potential PET-MAD, 3 runs (166 to 188 atoms): 722 to 902 s each on 16 vCPUs (AMD EPYC).", "r²SCAN relaxation in our DFT code, 3 runs (166 to 188 atoms): 157 to 225 s each on 16 vCPUs (AMD EPYC, Intel Xeon).", "r²SCAN single point in our DFT code (174 atoms): 946 s on 16 vCPUs (Intel Xeon).", "r²SCAN single point in our DFT code, 2 runs (166 to 188 atoms): 142 to 209 s each on 16 vCPUs (AMD EPYC, Intel Xeon)."]}